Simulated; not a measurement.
{"formula": "Fe2SbBr8", "space_group": "C2/m", "property": "Mössbauer parameters", "of": {"nucleus": "121Sb"}, "method": {"name": "r²SCAN+rVV10", "program": "dft", "known_error": "In our tests its isomer shifts missed 16 measured ones by 0.5 mm/s on average, and its quadrupole couplings missed 83 measured ones of various elements, three of them Sb's, by 10% in the median."}, "notes": ["The parameters are for atoms at rest. Velocities are for the γ ray of 37.13 keV. They are calculated without the U, on the structure and in the magnetic order that r²SCAN+U+rVV10 gave. The coupling is eQVzz, for the ground level's tabulated quadrupole moment Q of −543 mb (Stone, IAEA, INDC(NDS)-0833, 2021).", "The hyperfine field rests on the calculated magnetic order, leaves out its orbital and dipolar parts, and isn't given as a value. At Sb in Pd₂MnSb it was 15% too large (Phys. Rev. C 13, OSTI 7362589).", "The isomer shift is against InSb, from the density at the nucleus by a straight line that is fitted to the measured shifts of 16 sites. In our tests that line put InSb itself at +0.47 mm/s, and not at zero. How well it ranks similar crystals hasn't been tested.", "Spin–orbit coupling is left out, which can move the gradients at and beside Sb. In our tests it moved some heavy elements' by next to nothing, and Bi's in Bi₂Se₃ by over half.", "The gradients are those of the magnetic state, whose order, uneven filling of the orbitals or slight distortion can give a site a gradient or an asymmetry that the structure's symmetry forbids.", "The remaining notes are on the crystal's structure and ground state.", "In our tests on five chlorides and bromides, the gap in r²SCAN with a U was up to 1.5 eV too narrow.", "r²SCAN+U+rVV10 can choose the wrong magnetic order, or give one to a crystal that really has none."], "caution": "The crystal's structure or ground state is in some doubt; see the notes after the results.", "values": {"sites": {"Sb": {"isomer_shift_mm_per_s": -8.78, "quadrupole_coupling_mm_per_s": 1.85, "Vzz_1e21_V_per_m2": -4.22, "asymmetry": 0.68, "Vzz_axis": "at 42° to its shortest bond (to Br)", "contact_hyperfine_field_T": null}}}, "structure": {"cell": {"a": 13.729, "b": 7.741, "c": 6.503, "beta": 91.9}, "sites": [["Fe", "4i", 0.1813, 0, 0.5966], ["Sb", "2a", 0, 0, 0], ["Br", "4i", 0.1774, 0, 0.221], ["Br", "4i", 0.3435, 0, 0.7124], ["Br", "8j", 0.083, 0.2355, 0.7426]], "relaxed_in": "r²SCAN+U+rVV10 (U = 2.5 eV on Fe)", "starting_structure": "a calculated one from the Alexandria database"}, "ground_state": {"method": "r²SCAN+U+rVV10", "program": "dft", "energy_above_hull_meV_per_atom": 94, "magnetic_order": "antiferromagnetic"}, "notes_on_the_results": {"notes": ["At Sb the calculation gives a contact hyperfine field of size 70.6 T.", "By Löwdin's projections, Sb's valence shell holds 1.93 s and 2.15 p electrons, of which the p orbital along the axis of Vzz holds 0.74 electrons, and the two across it 0.71 each on average. These counts move charge from anions to cations, so they compare only between sites with like neighbours, and to about 0.03 electron. In our tests an imbalance of under 0.2 electron followed the gradient poorly. In a few test crystals an s electron was worth about −19 mm/s of shift, and a p electron +1.", "The remaining notes are on the crystal's structure and ground state.", "The crystal's relaxation moved far from the starting structure.", "The electrons with a U may settle in several states, and this is the lowest that a search found in this cell."]}, "run_times": {"this_property": ["r²SCAN+rVV10 single point, 3 runs (22 atoms, spin-polarised): from 42 s (18 k-points) to 86 s (64 k-points) on 16 vCPUs, summing to 3.5 min.", "r²SCAN+rVV10 single point with electric field gradients (22 atoms, 64 k-points, spin-polarised): 1.8 min on 16 vCPUs (Intel Xeon).", "Together these used 84 vCPU-minutes."]}}